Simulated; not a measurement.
{"formula": "La2MgHf", "space_group": "P4/mmm", "property": "relaxed structure and formation energy", "method": {"name": "r²SCAN", "program": "dft", "known_error": "On alloys and other crystals with few anions or none in our tests, it missed measured formation enthalpies by 0.05 eV per atom and volumes by 1.5% on average. Its competing phases and elements may have used any of our builds. Put on one zero, their energies agreed within 0.13 meV per atom in nine of ten, but about one magnetic run in fifty ended in another state."}, "notes": ["A learned potential took the relaxation's first steps, and DFT finished it. No distortion of lower symmetry was looked for, except any that an order of spins or orbitals brings, so the crystal may be unstable against one.", "The values with spin–orbit coupling rest on a further run, with no atom moved. All the others leave it out.", "The hull is built from a list of measured and predicted phases of these elements, in the same method. Most of those were relaxed by a learned potential and then loosely by DFT, which in a few left the potential's cell as it was.", "In our tests the cohesive energies of 22 transition metals missed by 0.4 eV per atom on average, and a compound carries its elements' errors in proportion.", "The states at the Fermi level are averaged over about 0.1 eV.", "The formation energy is relative to double hcp La, hcp Mg and hcp Hf.", "Our list of phases has no other structure of this formula, so none was compared."], "structure": {"cell": {"a": 3.443, "c": 10.039}, "sites": [["La", "2g", 0, 0, 0.2587], ["Mg", "1c", 0.5, 0.5, 0], ["Hf", "1d", 0.5, 0.5, 0.5]], "relaxed_in": "r²SCAN", "before_relaxation": {"source": "a calculated one from the Alexandria database", "space_group": "P4/mmm", "cell": {"a": 3.46, "c": 9.88}, "sites": [["La", "2g", 0, 0, 0.2584], ["Mg", "1c", 0.5, 0.5, 0], ["Hf", "1d", 0.5, 0.5, 0.5]]}}, "values": {"formation_energy_eV_per_atom": 0.101, "energy_above_hull_meV_per_atom": 170, "cohesive_energy_eV_per_atom": 3.88, "band_gap_eV": 0.0, "states_at_fermi_level_per_eV_per_atom": 0.98, "unenhanced_sommerfeld_coefficient_mJ_per_K2_per_mol_of_atoms": 2.31, "density_g_per_cm3": 6.71, "volume_Å3_per_atom": 29.74, "magnetic_order": "none", "formation_energy_with_spin_orbit_eV_per_atom": 0.1, "band_gap_with_spin_orbit_eV": 0.0, "states_at_fermi_level_with_spin_orbit_per_eV_per_atom": 0.97, "dimensions_of_bonding": 3, "is_polar": false, "nearest_neighbours_Å": {"La–Hf": 3.43, "Mg–Mg": 3.44}, "neighbours": {"La": "4 Hf at 3.43 Å, 4 La at 3.44 Å and 4 Mg at 3.56 Å [cuboctahedron]", "Mg": "4 Mg at 3.44 Å and 8 La at 3.56 Å [cuboctahedron]", "Hf": "8 La at 3.43 Å and 4 Hf at 3.44 Å [cuboctahedron]"}, "lowest_mixture_of_other_formulas": [{"formula": "La4Mg", "space_group": "I4/mmm", "share_of_atoms": 0.417, "formation_energy_eV_per_atom": -0.065, "structure_is_from": "the Materials Project"}, {"formula": "LaMg", "space_group": "Pm-3m", "share_of_atoms": 0.333, "formation_energy_eV_per_atom": -0.125, "structure_is_from": "the Materials Project"}, {"formula": "Hf", "share_of_atoms": 0.25}], "energy_above_that_mixture_meV_per_atom": 170}, "notes_on_the_results": {"notes": ["No lower state came from starting with parallel or opposed spins. The first, coarse run had moments, which died in the relaxation."]}, "run_times": {"relaxation_and_ground_state": ["The learned potential PET-MAD, first guess at the structure, which DFT may not use (4 atoms): 20 s on 4 vCPUs (AMD EPYC).", "r²SCAN single point, 15 runs: from 5 s (4 atoms, 256 k-points, light settings) to 26 s (8 atoms, 128 k-points, spin-polarised, light settings) on 4 vCPUs (Intel Xeon), summing to 3.9 min.", "r²SCAN relaxation, 2 runs (4 atoms, 324 k-points, spin-polarised, 5 steps): 18 to 25 s each on 4 vCPUs (Intel Xeon).", "r²SCAN relaxation (4 atoms, 1,800 k-points, 4 steps): 12 s on 16 vCPUs (Intel Xeon).", "r²SCAN single point with band energies (4 atoms, 384 k-points, bands at 196 k-points): 14 s on 4 vCPUs (Intel Xeon).", "r²SCAN single point with density of states (4 atoms, 1,152 k-points): 17 s on 4 vCPUs (Intel Xeon).", "r²SCAN+SOC single point with density of states (4 atoms, 1,152 k-points): 19 s on 16 vCPUs (Intel Xeon).", "Together these used 30 vCPU-minutes."]}}